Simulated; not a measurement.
{"step": "Si–H + NH₃ → Si–NH₂ + H₂", "site": "a dangling bond on Si, backed by three Si", "place": "0.6 Å into the Si from interface 1, the upper (001) face of Si under HfO₂", "stack": "HfO₂ on Si(001)", "series": ["a molecule that takes the H off one passivated site (at H111, a dangling bond on Si, backed by three Si) in a stack of HfO₂ on Si(001), by the molecule", "the step X–H + NH₃ → X–NH₂ + H₂ (X is the site's own atom), at the dangling bonds in a stack of HfO₂ on Si(001)"], "model": "The clean cell has 237 atoms and is 10.9 × 10.9 Å in the plane. It repeats 17 Å of Si and 14 Å of amorphous HfO₂, with no vacuum. The cell is a periodic stack of 17 Å of Si(001), at its own r²SCAN lattice in the plane, and 14 Å of amorphous HfO₂, of about 10.0 g/cm³. The channel's two faces have 24 Si–O and 4 Si–H bonds, and 2 Si–Si between their own atoms. The film has just enough oxygen to close every shell. The learned potentials NEP89 and PET-MAD melted the film and cooled it over about 160 ps, with restraints that kept the faces' chosen bonds, the layers and a small dipole, and kept it from crystallising. It was chosen from several such quenches for a clean gap and a weak field in the channel, in r²SCAN. r²SCAN made and undid 24 defects in it, to let it settle, and relaxed its atoms and its period. A real interface has many local structures, and this is only one model.", "method": "Plane-wave PAW DFT in our DFT code, with waves that fade out about a cutoff of 510 eV and end at 561, the one k-point (¼, ¼, ¼) and 0.01 eV of Gaussian smearing. A model of springs sketched routes for this step, with its possible partners and the sides from which they meet. A learned potential followed those, and proposed 3 routes. The meta-GGA r²SCAN took a single point at each one's top, and relaxed the ends of each, with all atoms free in a fixed lattice. It ran a climbing-image nudged elastic band of five inner images on 2 of them, and the one with about the lowest top is given, with a preference for the named bonds and for low ends. The screened hybrid HSE06 then relaxed that route's ends and band again. The values in the double range-separated hybrid HISS are single points on HSE06's structures. The values in r²SCAN+rVV10 and the GGA RPBE are single points on r²SCAN's structures. The periodic images of each stage's fitted dipole are removed by this study's own model of layered dielectrics. Every functional's start, top and end were solved with a search for lower electronic states. This is one step at one site of one model, and another mechanism can be lower. The energies have no vibrations, tunnelling or temperature.", "known_errors": "Against 10 measured activation energies of H₂'s reaction with dangling bonds and of the H's loss, with zero-point terms, HSE06 was 0.35 eV off on average (16% of their size). That missed our marks, but beat predicting no change between like cases. The others' mean misses were: HISS 0.36 eV (17%), r²SCAN 0.39 eV (18%). At the Si and Ge of a channel, its barriers counted from H₂ in the gas were on average 0.33 eV too low (21%), and its energies to free an H atom 0.48 eV too high (18%). Some of the measured barriers count from H₂ dissolved in the oxide, which could move that first error by 0.1 eV (6%) either way. Those are all in Si, SiGe, SiC or SiO₂, and no other material's, passivant's or step's energy was checked. In 162 cases drawn at random, a wider search from another seed found a top over 0.1 eV lower in r²SCAN for 11, by up to 1.05 eV (65% of its barrier). In 124 cases, VASP's r²SCAN barrier on the same structures differed by 0.01 eV on average (0.9%).", "notes": ["In HSE06 and r²SCAN the step between the relaxed ends differs from its name, as Si100–N239 is bonded at both ends.", "The two paths differ in whether Hf224–N239 and Hf224–H242 change, so some of the functionals' spread may come from that."], "conventions": "The reaction energy is the end's less the start's. Each is this route's own local minimum, with the reactants or the products side by side, and their lowest form can lie well under it. Atoms keep their numbers in the clean stack, but for added ones and the site's own H, which follow those, and z runs across the layers. Each near atom is given in one periodic image, so a bond may cross the cell's edge. An IAO charge is an atom's charge in our DFT code's intrinsic atomic orbitals.", "bonds_in_HSE06": {"broken": ["Si100–H238", "N239–H242"], "formed": ["H238–H242"]}, "barrier_eV": {"HSE06": 0.32, "HISS": 0.32, "r²SCAN": 0.35, "r²SCAN+rVV10": 0.34, "RPBE": 0.37}, "reverse_barrier_eV": {"HSE06": 0.49, "HISS": 0.56, "r²SCAN": 0.54, "r²SCAN+rVV10": 0.52, "RPBE": 0.5}, "reaction_energy_eV": {"HSE06": -0.17, "HISS": -0.24, "r²SCAN": -0.2, "r²SCAN+rVV10": -0.18, "RPBE": -0.13}, "eV over the neutral passivated site alone and NH₃ in the gas": {"start": {"HSE06": 1.0, "HISS": 1.0, "r²SCAN": 0.72, "r²SCAN+rVV10": 0.41, "RPBE": 1.54}, "top": {"HSE06": 1.33, "HISS": 1.32, "r²SCAN": 1.07, "r²SCAN+rVV10": 0.75, "RPBE": 1.9}, "end": {"HSE06": 0.83, "HISS": 0.76, "r²SCAN": 0.52, "r²SCAN+rVV10": 0.22, "RPBE": 1.41}}, "agreement_of_the_functionals": {"spread_of_the_barrier": "0.05 eV, or 16% of HSE06's barrier", "all_give_the_reaction_energy_one_sign": true}, "paths": {"HSE06": {"distance_along_it_angstrom": [0.0, 1.41, 2.43, 3.93, 4.96, 6.08, 7.48], "uncorrected_energy_eV": [0.0, 0.1, 0.31, 0.01, 0.12, -0.03, -0.18], "lengths_angstrom": {"Si100–H238": [1.52, 1.57, 2.1, 3.56, 3.45, 3.19, 3.67], "Si100–N239": [1.99, 1.91, 1.84, 1.84, 1.83, 1.73, 1.75], "H238–H242": [2.25, 2.28, 2.17, 2.51, 1.78, 0.77, 0.75], "N239–H242": [1.03, 1.03, 1.03, 1.03, 1.04, 1.91, 2.22]}}, "r²SCAN": {"distance_along_it_angstrom": [0.0, 1.34, 2.3, 3.84, 5.31, 6.46, 7.89], "uncorrected_energy_eV": [0.0, 0.11, 0.33, 0.07, 0.24, -0.1, -0.21], "lengths_angstrom": {"Si100–H238": [1.53, 1.57, 2.14, 3.64, 3.29, 3.32, 3.71], "Si100–N239": [1.98, 1.91, 1.84, 1.84, 1.82, 1.73, 1.77], "Hf224–N239": [3.69, 3.47, 3.3, 3.31, 3.16, 3.12, 2.69], "Hf224–H242": [3.03, 2.97, 2.89, 2.86, 2.46, 2.4, 2.47], "H238–H242": [2.24, 2.28, 2.17, 2.58, 1.42, 0.76, 0.75], "N239–H242": [1.03, 1.03, 1.03, 1.03, 1.08, 2.09, 2.25]}}}, "hydrogen's_vibrations_in_r²SCAN": {"moving_atoms_with_all_others_held": ["H238", "H242"], "harmonic_modes_per_cm": {"start": [663, 1010, 1174, 1320, 1868, 3054], "top": [454, 853, 1051, 1145, 1181, 3128], "end": [292, 364, 458, 602, 703, 4252]}, "note": "The top's unstable mode needs atoms that are held here, so it isn't among these, and the top's zero-point term keeps a mode too many.", "zero_point_energy_to_add_eV": {"barrier": {"H": -0.079, "D": -0.056}, "reverse_barrier": {"H": 0.071, "D": 0.05}, "reaction_energy": {"H": -0.15, "D": -0.106}}}, "rates": {"about": "Estimates as (kT/h) exp(−barrier/kT), with any zero-point term above, and with no entropy or tunnelling. They are for atoms that already lie as at that end, so the supply of a reactant isn't in them. A barrier under 0.15 eV has none, nor has a path with no top between its ends, or an end that is held or that lies over a dip. The isotope ratio is from the harmonic partition functions of the modes above. An error of 0.1 eV is a factor of 18 at 125 °C, and of 6 at 400 °C.", "forward at 125 °C": {"log10_per_second": {"HSE06": 9.9, "HISS": 9.9, "r²SCAN": 9.5, "r²SCAN+rVV10": 9.6, "RPBE": 9.2}, "spread_in_decades": 0.7, "rate_over_that_with_D_for_every_moving_H": 1.7}, "forward at 400 °C": {"log10_per_second": {"HSE06": 11.3, "HISS": 11.3, "r²SCAN": 11.1, "r²SCAN+rVV10": 11.2, "RPBE": 11.0}, "spread_in_decades": 0.3, "rate_over_that_with_D_for_every_moving_H": 1.3}, "reverse at 125 °C": {"log10_per_second": {"HSE06": 5.8, "HISS": 4.9, "r²SCAN": 5.2, "r²SCAN+rVV10": 5.4, "RPBE": 5.7}, "spread_in_decades": 0.9, "rate_over_that_with_D_for_every_moving_H": 0.8}, "reverse at 400 °C": {"log10_per_second": {"HSE06": 8.9, "HISS": 8.4, "r²SCAN": 8.6, "r²SCAN+rVV10": 8.7, "RPBE": 8.9}, "spread_in_decades": 0.5, "rate_over_that_with_D_for_every_moving_H": 1.0}}, "electrons_in_HSE06": {"gap of Si, eV": 1.13, "start": {"iao_charges": {"H238": -0.2, "N239": -0.71, "H240": 0.32, "H241": 0.32, "H242": 0.31, "Si100": 0.31}}, "top": {"iao_charges": {"H238": -0.38, "N239": -0.71, "H240": 0.32, "H241": 0.31, "H242": 0.33, "Si100": 0.37}, "localised orbitals over the valence edge of Si": [{"eV": -0.46, "spin": "both", "filling": 1.0, "largest_shares": {"H238": 0.14, "Si99": 0.12, "Si100": 0.09, "Si96": 0.03}}]}, "end": {"iao_charges": {"H238": -0.01, "N239": -0.89, "H240": 0.3, "H241": 0.3, "H242": 0.04, "Si100": 0.39}}}, "ends_in_HSE06": {"start": [{"atom": "H238", "bonds_angstrom": {"Si100": 1.518}}, {"atom": "N239", "bonds_angstrom": {"H240": 1.013, "H241": 1.015, "H242": 1.028, "Si100": 1.986}, "bond_angles_degrees": [104.4, 105.3, 107.7, 110.1, 111.2, 117.4]}, {"atom": "H240", "bonds_angstrom": {"N239": 1.013}}, {"atom": "H241", "bonds_angstrom": {"N239": 1.015}}, {"atom": "H242", "bonds_angstrom": {"N239": 1.028}}, {"atom": "Si100", "bonds_angstrom": {"H238": 1.518, "N239": 1.986, "Si91": 2.34, "Si92": 2.444, "Si99": 2.495}}], "end": [{"atom": "H238", "bonds_angstrom": {"H242": 0.754}}, {"atom": "N239", "bonds_angstrom": {"H241": 1.012, "H240": 1.013, "Si100": 1.747}, "bond_angles_degrees": [108.3, 110.5, 112.1]}, {"atom": "H240", "bonds_angstrom": {"N239": 1.013}}, {"atom": "H241", "bonds_angstrom": {"N239": 1.012}}, {"atom": "H242", "bonds_angstrom": {"H238": 0.754}}, {"atom": "Si100", "bonds_angstrom": {"N239": 1.747, "Si91": 2.335, "Si92": 2.363, "Si99": 2.413}, "bond_angles_degrees": [101.7, 105.8, 107.8, 110.8, 114.4, 115.9]}]}, "near_atoms_in_HSE06_angstrom": {"start": {"H242": [-0.19, 0.27, -0.06], "N239": [-0.36, -0.69, -0.38], "H241": [-0.08, -1.29, 0.39], "H240": [-1.35, -0.86, -0.48], "O164": [0.46, 1.59, 0.82], "H238": [1.71, -0.08, -1.2], "Si100": [0.79, -1.0, -1.97], "O157": [-2.05, 0.08, 1.63], "Hf224": [2.49, 1.29, 0.97], "Hf168": [-0.38, 0.9, 2.79], "O192": [2.69, -0.83, 0.86], "O210": [0.29, -1.05, 2.81], "O108": [-1.52, 2.54, -0.71], "Hf236": [-2.94, 1.54, 0.59], "O106": [-2.92, 0.73, -1.53], "Si97": [-1.79, 1.85, -2.19], "Si91": [-0.12, 0.65, -3.35], "O110": [-1.23, -3.35, -0.55], "Hf141": [-0.23, 3.58, 0.71], "Si99": [-0.78, -2.94, -2.07], "Hf182": [2.15, -2.08, 2.43], "O112": [3.89, 1.16, -0.73], "O195": [-3.52, -2.56, 1.12], "O149": [-0.9, -3.42, 2.79], "Si92": [2.68, -2.02, -3.13], "Hf146": [-2.0, -3.87, 1.2], "Si104": [-3.96, -0.43, -2.33], "O226": [3.1, 3.25, 1.2], "O109": [1.11, 4.47, -0.48], "Si96": [-2.58, -2.02, -3.34], "Si101": [4.39, 2.11, -2.0], "Si90": [2.78, 3.41, -3.18], "Si98": [1.72, 5.08, -1.87]}, "top, those over 0.1 Å from the start": {"H242": [0.0, 0.0, 0.0], "N239": [0.29, -0.94, -0.28], "H241": [1.2, -1.08, 0.2], "H240": [-0.4, -1.65, -0.01], "H238": [1.74, 0.63, -1.14], "O157": [-1.96, 0.03, 1.56], "Hf224": [2.46, 1.3, 0.81], "Si99": [-0.87, -2.88, -2.12], "O112": [4.07, 1.21, -0.7], "Si92": [2.69, -1.96, -3.05]}, "end, those over 0.1 Å from the start": {"H242": [1.27, 1.67, -1.25], "N239": [0.85, -0.41, -0.63], "H241": [1.3, -1.07, 0.0], "H240": [-0.06, -0.18, -0.25], "O164": [0.42, 1.65, 0.97], "H238": [1.6, 2.35, -1.31], "Si100": [0.73, -1.09, -2.24], "O157": [-1.95, 0.04, 1.57], "O192": [2.79, -0.9, 0.93], "Si91": [-0.14, 0.71, -3.45], "Si99": [-0.89, -2.88, -2.08]}}, "other_routes_in_r²SCAN": ["Its top lies 1.29 eV over the given one's."], "run_times": ["r²SCAN relaxation in our DFT code (237 atoms): 120 s on 16 vCPUs (AMD EPYC).", "r²SCAN single point with a search for lower states in our DFT code (237 atoms): 243 s on 16 vCPUs (AMD EPYC).", "sketches of the reaction's routes from a model of springs: 5 s on 2 vCPUs (AMD EPYC).", "searches for saddles and their ends with a learned potential, and not DFT (241 atoms): 87 s on one shared H100.", "r²SCAN single point in our DFT code, 3 runs (241 atoms): 54 to 96 s each on 16 vCPUs (AMD EPYC, Intel Xeon 6975P-C).", "r²SCAN relaxation of a reaction's end in our DFT code, 2 runs (241 atoms): 202 to 260 s each on 16 vCPUs (Intel Xeon).", "r²SCAN relaxation of a reaction's end in our DFT code, 4 runs (241 atoms): 13 to 27 s each on one H100.", "r²SCAN elastic band in our DFT code, 2 runs (241 atoms): 68 to 108 s each on one H100.", "r²SCAN single point with a search for lower states in our DFT code, 3 runs (241 atoms): 17 to 21 s each on one H100.", "HSE06 relaxation in our DFT code (237 atoms): 712 s on 16 vCPUs (AMD EPYC).", "HSE06 single point with a search for lower states in our DFT code (237 atoms): 1,194 s on 32 vCPUs (AMD EPYC).", "HSE06 relaxation of a reaction's end in our DFT code, 2 runs (241 atoms): 25 to 49 s each on one H100.", "HSE06 elastic band in our DFT code (241 atoms): 206 s on one H100.", "HSE06 single point with a search for lower states in our DFT code, 3 runs (241 atoms): 62 to 72 s each on one H100.", "HISS single point with a search for lower states in our DFT code, 3 runs (241 atoms): 79 to 111 s each on one H100.", "HISS single point with a search for lower states in our DFT code (237 atoms): 1,365 s on 32 vCPUs (AMD EPYC).", "RPBE single point with a search for lower states in our DFT code, 3 runs (241 atoms): 12 to 16 s each on one H100.", "RPBE single point with a search for lower states in our DFT code (237 atoms): 220 s on 16 vCPUs (AMD EPYC).", "r²SCAN+rVV10 single point with a search for lower states in our DFT code, 3 runs (241 atoms): 13 to 18 s each on one H100.", "r²SCAN+rVV10 single point with a search for lower states in our DFT code (237 atoms): 256 s on 16 vCPUs (AMD EPYC).", "r²SCAN displacements of hydrogen in our DFT code, 3 runs (241 atoms): 683 to 734 s each on 16 vCPUs (AMD EPYC 9755)."]}